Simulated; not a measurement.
{"formula": "FeMoSbO6", "space_group": "P4_2nm", "property": "effective masses", "method": {"name": "r²SCAN+U without spin–orbit coupling or phonons, as the bare bands' conductivity masses, averaged over each edge's carriers at 300 K", "program": "The DFT code and BoltzTraP2 26.3.1"}, "notes": ["A carrier's mass is the harmonic mean over directions.", "The distance to the next band is the least at one k-point, among the states within 0.1 eV of the edge.", "Spin–orbit coupling on its heavy atoms can change the masses markedly.", "The moments are held in their order, which a real crystal may have lost at 300 K. Another order, even of nearly the same energy, can halve or double a heavy mass.", "These masses can depend strongly on the U, and with the same U two codes differed by a quarter in one of our tests. Real carriers in such a crystal may hop as small polarons, which are left out.", "The remaining notes are on the crystal's structure and ground state.", "The gap in r²SCAN+U may be too narrow, but a U on Mo or W can also open a gap in a crystal that is really a metal.", "r²SCAN+U can choose the wrong magnetic order, or give one to a crystal that really has none."], "caution": "Some of these results are doubtful; see the notes after them.", "values": {"electron_mass_mₑ": 6.3, "electron_masses_by_direction_mₑ": {"in the ab plane": 4.4, "along c": 45}, "electron_density_of_states_mass_mₑ": 15, "effective_density_of_conduction_states_at_300_K_per_cm3": 1.5e+21, "distance_to_the_next_conduction_band_of_its_spin_eV": 0.0, "hole_mass_mₑ": 22, "hole_masses_by_direction_mₑ": {"in the ab plane": 24, "along c": 19}, "hole_density_of_states_mass_mₑ": 22, "effective_density_of_valence_states_at_300_K_per_cm3": 2.5e+21, "distance_to_the_next_valence_band_of_its_spin_eV": 0.0}, "structure": {"cell": {"a": 4.633, "c": 9.487}, "sites": [["Fe", "2a", 0, 0, 0], ["Mo", "2a", 0, 0, 0.3345], ["Sb", "2a", 0, 0, 0.6648], ["O", "4c", 0.1896, 0.1896, 0.4976], ["O", "4c", 0.2015, 0.2015, 0.1728], ["O", "4c", 0.2082, 0.2082, 0.821]], "relaxed_in": "r²SCAN+U (U = 2.5 eV on Fe and 2.7 eV on Mo)", "starting_structure": "a calculated one from the Alexandria database"}, "ground_state": {"method": "r²SCAN+U", "program": "dft", "energy_above_hull_meV_per_atom": 34, "magnetic_order": "antiferromagnetic"}, "notes_on_the_results": {"notes": ["The magnetic cell is twice as large as the crystal's primitive cell. That folds the bands, so the next band can be the same one, brought from another wavevector."], "on_the_method": {"known_error": "We have no test on magnets or on bands as narrow as its electrons' and holes', whose masses depend strongly on the functional and the U, and whose real carriers often hop as small polarons."}}, "run_times": {"this_property": ["r²SCAN+U single point with band energies, 6 runs (36 atoms, 100 k-points, spin-polarised): from 20 s (bands at 2 k-points) to 5.2 min (bands at 320 k-points) on 16 vCPUs (AMD EPYC), summing to 13 min.", "BoltzTraP2, band interpolation and Boltzmann transport (36 atoms, 12 bands, 214 irreducible k-points): 5 s on 4 vCPUs (AMD EPYC).", "Together these used 3.6 vCPU-hours."]}}